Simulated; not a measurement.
{"formula": "CuSO4·H2O", "space_group": "P-1", "property": "Bader charges", "method": {"name": "r²SCAN+U (U = 3 eV on Cu), with Bader's analysis of the density", "program": "our DFT code", "known_error": "In our tests on over 100 crystals, our DFT code's and VASP's mean charges of an element differed by 0.01 e in the median, and by about 0.3 e at most, in perchlorates, where our DFT code's match a calculation with all the electrons."}, "notes": ["Sites are numbered by element in the order of the structure's list, and are given only where an element's atoms differ by 0.05 e or more.", "A Bader charge is not an oxidation state: in a salt it's usually smaller, and in an alloy it also counts how the atoms share the space.", "Our own script averages the atoms' charges, and gives any maximum of the density on a bond between two like atoms of a non-metal or metalloid to those atoms.", "The remaining notes are on the crystal's structure and ground state.", "In our tests on ten oxides and oxychlorides of divalent Cu, the gap in r²SCAN with a U missed measured ones by 0.4 eV on average, and was from 1.0 too narrow to 0.4 too wide.", "r²SCAN+U can choose the wrong magnetic order, or give one to a crystal that really has none."], "structure": {"cell": {"a": 5.031, "b": 5.168, "c": 7.593, "alpha": 108.06, "beta": 108.15, "gamma": 92.92}, "sites": [["Cu", "1a", 0, 0, 0], ["Cu", "1h", 0.5, 0.5, 0.5], ["H", "2i", 0.0313, 0.565, 0.6931], ["H", "2i", 0.1525, 0.5859, 0.2199], ["S", "2i", 0.3965, 0.0676, 0.7504], ["O", "2i", 0.1387, 0.4328, 0.2702], ["O", "2i", 0.2639, 0.1637, 0.9022], ["O", "2i", 0.2967, 0.1864, 0.5961], ["O", "2i", 0.2882, 0.8417, 0.1544], ["O", "2i", 0.3352, 0.7596, 0.671]], "relaxed_in": "r²SCAN+U (U = 3 eV on Cu)", "starting_structure": "a measured one from the Crystallography Open Database"}, "values": {"mean_charges_e": {"Cu": 1.37, "H": 0.65, "S": 4.09, "O": -1.35}, "charges_of_unlike_sites_e": {"O1": -1.22, "O2": -1.38, "O3": -1.41, "O4": -1.37, "O5": -1.38}, "mean_basin_volumes_Å3": {"Cu": 9.2, "H": 1.6, "S": 3.5, "O": 14.4}}, "ground_state": {"method": "r²SCAN+U", "program": "our DFT code", "energy_above_hull_meV_per_atom": 0, "magnetic_order": "antiferromagnetic"}, "run_times": {"this_property": ["Our DFT code, r²SCAN+U single point with Bader charges (36 atoms, 120 k-points, spin-polarised): 1.9 min on 16 vCPUs (AMD EPYC)."]}}